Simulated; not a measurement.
{"formula": "BaTeS2", "space_group": "Imm2", "property": "band gap under pressure", "method": {"name": "r²SCAN+rVV10, from cells of slightly less and more volume with the shape and atoms relaxed, at 0 K", "program": "dft", "known_error": "In our tests of r²SCAN on nine mostly stiff crystals without moments, the gap's dE/d ln V was on average 1.0 eV from the measured one and its dE/dP 7 meV per GPa, though a soft crystal's error per GPa can be many times that."}, "notes": ["The slopes leave out spin–orbit coupling, which can change them.", "The remaining notes are on the crystal's structure and ground state.", "Without spin–orbit coupling, a narrow gap in r²SCAN+rVV10 of a compound of Sb, Te, Hg or Tl can be too wide as well as too narrow."], "caution": "Some of these results are doubtful; see the notes after them.", "structure": {"cell": {"a": 5.018, "b": 8.851, "c": 5.477}, "sites": [["Ba", "2a", 0, 0, 0], ["Te", "2b", 0, 0.5, 0.0164], ["S", "4d", 0, 0.3016, 0.3168]], "relaxed_in": "r²SCAN+rVV10", "starting_structure": "a calculated one from the Alexandria database"}, "values": {"gap_slope_with_pressure_meV_per_GPa": -34.5, "gap_slope_with_log_volume_eV": 0.85, "least_direct_gap_slope_with_log_volume_eV": 0.25, "hydrostatic_bulk_modulus_GPa": 24.5}, "ground_state": {"method": "r²SCAN+rVV10", "program": "dft", "energy_above_hull_meV_per_atom": 62, "band_gap_eV": 1.08, "band_gap_with_spin_orbit_eV": 1.04, "magnetic_order": "none"}, "notes_on_the_results": {"notes": ["With 2% less and more volume (steps of 0.02 in ln V), and the shape and atoms relaxed, the pressure changes by +0.49 and −0.49 GPa, which is a bulk modulus of 24.5 GPa. Each 1% of volume changes a by −0.20%, b by 0.26% and c by 0.95%.", "The r²SCAN+rVV10 gap changes by −17 meV when squeezed and by +17 meV when stretched, so dE/d ln V is 0.85 eV and dE/dP is −34.5 meV per GPa.", "The least direct gap changes by −8 meV when squeezed and by +2 meV when stretched, so its dE/d ln V is 0.25 eV and its dE/dP is −10.1 meV per GPa. The two sides differ, so that slope is rough.", "A slope of under 1 eV in the volume is within the method's error, so even its sign is unsure.", "The remaining notes are on the crystal's structure and ground state.", "The crystal's relaxation moved far from the starting structure.", "The crystal's relaxation began in space group Cm with 4 atoms in the primitive cell, and ended within 0.03 Å of the higher symmetry of space group Imm2."]}, "run_times": {"this_property": ["r²SCAN+rVV10 relaxation in a fixed cell, 9 runs (4 atoms, 300 k-points): from 6 s (1 step) to 17 s (4 steps) on 16 vCPUs (AMD EPYC), summing to 90 s.", "r²SCAN+rVV10 single point with band energies, 3 runs (4 atoms, 72 k-points): from 9 s (bands at 66 k-points) to 11 s (bands at 78 k-points) on 4 vCPUs (AMD EPYC), summing to 30 s.", "Together these used 26 vCPU-minutes."]}}